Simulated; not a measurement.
{"formula": "Sc2NbCo5B2", "space_group": "P4/mbm", "property": "magnetic moments under pressure", "method": {"name": "r²SCAN, from cells of slightly less and more volume with the shape and atoms relaxed, at 0 K", "program": "dft", "known_error": "In our tests of r²SCAN on three strongly magnetic metals, the net moment's fall with pressure was within 12% of the measured one in two of them, but three times too small in YFe₂, and in 29 crystals whose d ln m/d ln V was 1 or more, another meta-GGA found no magnetic order in half, and typically differed by a factor of two in the rest."}, "notes": ["The remaining notes are on the crystal's structure and ground state.", "r²SCAN puts the magnetic metals Cr, Fe and Co too low in energy beside many of their compounds, so one that has been made can seem unstable, most of all where that element is among its competing phases.", "r²SCAN can give a metal moments that are too large, or that the real one lacks, and can choose the wrong order."], "caution": "The crystal's structure or ground state is in some doubt; see the notes after the results.", "structure": {"cell": {"a": 8.892, "c": 2.966}, "sites": [["Sc", "4g", 0.1753, 0.6753, 0], ["Nb", "2a", 0, 0, 0], ["Co", "2c", 0, 0.5, 0.5], ["Co", "8j", 0.0686, 0.2255, 0.5], ["B", "4g", 0.3816, 0.8816, 0]], "relaxed_in": "r²SCAN", "starting_structure": "a calculated one from the Alexandria database"}, "values": {"log_moment_slope_with_log_volume": 2.27, "hydrostatic_bulk_modulus_GPa": 196}, "ground_state": {"method": "r²SCAN", "program": "dft", "energy_above_hull_meV_per_atom": 52, "magnetic_order": "ferromagnetic", "kind_of_order_is_decided_in_this_method": false}, "notes_on_the_results": {"notes": ["With 2% less and more volume (steps of 0.02 in ln V), and the shape and atoms relaxed, in the same magnetic order, the pressure changes by +4.10 and −3.74 GPa, which is a bulk modulus of 196 GPa. Each 1% of volume changes a by 0.35% and c by 0.30%.", "The integral of the spin density's size, which is 0.51 μB per atom, changes by −4.41% when squeezed and by +4.68% when stretched, so d ln m/d ln V is 2.27. The net moment changes by −0.031 and +0.033 μB per formula unit.", "The remaining notes are on the crystal's structure and ground state.", "The magnetic order is undecided, since the lowest states are too close to rank with confidence."]}, "run_times": {"this_property": ["r²SCAN relaxation in a fixed cell, 5 runs (20 atoms, 352 k-points, spin-polarised): from 48 s to 97 s (both of those: 3 steps) on 16 vCPUs (Intel Xeon), summing to 5.9 min."]}}